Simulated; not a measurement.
{"formula": "HgZnS2", "space_group": "P-4m2", "property": "point defect", "of": {"defect": "S vacancy"}, "method": {"name": "r²SCAN supercell at one k-point, searched from several starting structures in PBEsol, corrected for its size, and set against HSE06's band edges", "program": "VASP 6.6.1, with our DFT code for the band edges and the permittivity, and pydefect 0.10.1 for the correction", "known_error": "Seven anion vacancies' levels were 0.6 eV from measured ones on average; formation energies were 0.5 eV off for Schottky and Frenkel pairs, nearly all in halides, and a like calculation of neutral oxygen vacancies was 0.8 eV off."}, "notes": ["Charges from +2 to 0 were calculated, in a supercell of 48 atoms whose images lie 10.6 Å apart. There, at one mean-value k-point, away from Γ, VASP relaxed seven defect structures with PBEsol, and then, with r²SCAN, the best at each charge that the defect held. A relaxation stops, often at its first step in the second functional, once it is predicted to gain under 4 meV more in the first or 8 meV in the second, and that gain is counted. One that runs out of steps may have up to 50 meV left. The size correction (after Kumagai and Oba) uses a static permittivity of 11.9 to 17.4 by axis."], "caution": "Some of these results are doubtful; see the notes after them.", "structure": {"cell": {"a": 3.963, "c": 5.744}, "sites": [["Hg", "1a", 0, 0, 0], ["Zn", "1c", 0.5, 0.5, 0.5], ["S", "2g", 0, 0.5, 0.28]], "relaxed_in": "r²SCAN", "starting_structure": "a calculated one from the Open Quantum Materials Database"}, "values": {"host_band_gap_eV": 1.54, "stable_charges": [2, 0], "further_charges_may_be_stable": true, "transition_levels": [{"charges": "+2/0", "above_valence_band_eV": 0.67, "below_conduction_band_eV": 0.86}], "formation_energy_with_fermi_level_at_valence_band_top_eV": {"+2": -0.21, "0": 1.13}, "formation_energy_with_fermi_level_in_mid_gap_eV": 1.13, "growth_for_these_energies": {"favours_the_defect": "most", "chemical_potentials_from_elements_at_0_K_eV": {"S": -0.48}, "in_equilibrium_with": ["the phases into which the crystal would decompose, in its place", "elemental Hg", "solid HgS from the Materials Project"]}, "opposite_growth": {"chemical_potentials_from_elements_at_0_K_eV": {"S": 0.0}, "in_equilibrium_with": ["the phases into which the crystal would decompose, in its place", "elemental S"], "adds_to_formation_energy_eV": 0.48}}, "ground_state": {"method": "r²SCAN", "program": "our DFT code", "energy_above_hull_meV_per_atom": 34, "magnetic_order": "none"}, "notes_on_the_results": {"notes": ["Aligned by the mean electrostatic potential, HSE06's valence-band top lies 0.38 eV below r²SCAN's, and its conduction-band bottom 0.24 eV above r²SCAN's, whose gap is 0.91 eV with the supercell's settings. These values leave out spin–orbit coupling, which narrows the ground state's gap by 0.02 eV. Unless it is said below, a deep level stays put while those edges move, so its depth changes by that edge's shift.", "The level (+2/0) takes more than one electron at once (negative U), and there the charge +1 lies 0.65 eV higher with its electron self-trapped (and its self-interaction taken out).", "At a charge of +2, its 2 nearest Zn (at first 2.35 Å away) move about 0.65 Å outwards, and its 2 nearest Hg (at first 2.55 Å away) move about 0.55 Å outwards. At a charge of 0, its 2 nearest Zn (at first 2.35 Å away) move about 0.55 Å outwards, and its 2 nearest Hg (at first 2.55 Å away) move about 0.75 Å inwards.", "These energies put the crystal 34 meV per atom above its competing phases of other formulas, so it is taken as level with them, which narrows the chemical potentials' range or fixes them.", "No run was made at a negative charge, since the search stops where PBEsol shows no level of the defect's own for more electrons, so such a state isn't ruled out.", "These further numbers aren't settled. The distortion that traps the electron costs 1.26 eV, so that its light would peak at 0.06 eV.", "With the Fermi level at the valence-band top, the formation energy is 1.11 eV at a charge of +1. By these runs that charge is never stable.", "With the Fermi level less than 0.11 eV above the valence-band top its energy is below zero, so it would form until it had pushed the Fermi level back.", "The remaining notes are on the crystal's structure and ground state.", "Learned potentials relaxed some other structures of this formula and put them higher, and DFT didn't calculate them, so one may still be lower.", "Without spin–orbit coupling, a narrow gap in r²SCAN of a compound of Sb, Te, Hg or Tl can be too wide as well as too narrow."]}, "run_times": {"this_property": ["Our DFT code, r²SCAN single point (4 atoms, 96 k-points): 6 s on 4 vCPUs (AMD EPYC).", "Our DFT code, HSE06 single point with band energies (4 atoms, 245 k-points, bands at 2 k-points): 23 s on 16 vCPUs (AMD EPYC).", "Our DFT code, r²SCAN single point with band energies (4 atoms, 216 k-points, bands at 4 k-points): 6 s on 4 vCPUs (AMD EPYC).", "Our DFT code, r²SCAN DFPT Γ-point phonons, permittivity and Born charges with their ground state (4 atoms, 256 k-points, 864-point k-mesh for the density and further k-points of its own for the field's response): 69 s on 4 vCPUs (AMD EPYC).", "pydefect, finite-size charge corrections, 8 runs: 2 to 4 s each on 4 vCPUs (AMD EPYC), summing to 18 s.", "Its runs, timed or not, include those on the perfect crystal, and any on an element, but not those behind its hull of competing phases."]}}